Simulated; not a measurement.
{"formula": "MnGa", "space_group": "P4/mmm", "property": "dilute substitutional solute", "of": {"solute": "Cr"}, "method": {"name": "r²SCAN supercell, relaxed in a fixed cell and corrected for its strain", "program": "dft", "known_error": "In pure non-magnetic metals, plain r²SCAN missed 22 measured heats of solution by 0.13 eV on average and up to 0.5, 32 changes of volume by 0.6 Å³ and up to 3.8, with transition metals' the worst, and 18 bindings with a vacancy by 0.07 eV and up to 0.2, and all three heats at saturation were 0.3 to 0.7 eV too high; no compound was checked; no magnet was checked in this functional."}, "notes": ["One atom of Cr took the place of one of Mn or Ga in an antiferromagnetic supercell of 64 atoms that repeats every 10.7 Å, and the atoms were relaxed in the fixed cell. Each of two unlike sites was calculated.", "The remaining notes are on the crystal's structure and ground state.", "r²SCAN can give a metal moments that are too large, or that the real one lacks, and can choose the wrong order.", "r²SCAN's large moments on Mn made several metals' volumes over 5% too large in our tests."], "caution": "The crystal's structure or ground state is in some doubt; see the notes after the results.", "values": {"replaces": "Mn", "heat_of_solution_from_its_element_eV": 0.23, "chemical_potential_of_the_replaced_atom_for_that_heat_from_its_element_eV": -0.4, "heat_of_solution_at_saturation_eV": 0.41, "change_of_volume_Å3_per_solute_atom": 1.9, "solute_moment_μB": 3.1}, "structure": {"cell": {"a": 2.78, "c": 3.654}, "sites": [["Mn", "1a", 0, 0, 0], ["Ga", "1d", 0.5, 0.5, 0.5]], "relaxed_in": "r²SCAN", "starting_structure": "a calculated one from the Materials Project"}, "ground_state": {"method": "r²SCAN", "program": "dft", "energy_above_hull_meV_per_atom": 0, "magnetic_order": "antiferromagnetic"}, "notes_on_the_results": {"notes": ["Its heat of solution on Mn is 0.23 eV, counted from antiferromagnetic bcc Cr (space group Im-3m). That is for the growth of the host that favours the solute most, with a chemical potential, counted from the element at 0 K, of −0.40 eV for Mn, in equilibrium with solid MnGa₄ from the Materials Project. The heat would be 0.55 eV on Ga, in the growth that favours each. So those differences needn't be site preferences. The Cr prefers the site of Mn to that of Ga by 0.60 eV where the host is grown poorest in Mn, and the site of Mn to that of Ga by 0.03 eV where it is poorest in Ga. At saturation the heat on Mn is 0.41 eV, with chemical potentials, counted from the elements at 0 K, of −0.02 eV for Cr and −0.24 eV for Mn, in equilibrium with solid CrGa (structure by analogy). That heat depends on how stable solid CrGa really is, for which only a predicted structure was used. The higher the heat at saturation, the less dissolves. r²SCAN puts the magnetic metal Cr too low in energy beside many of its compounds, so a heat that is counted from it may be some tenths of an eV too high, above all where the solute loses its moment.", "With the Cr on Mn, relaxing moves the nearest atoms: 8 Ga by under 0.01 Å; 4 Mn by 0.03 Å outwards. The Cr stays on the site, and as nearest neighbours has 8 Ga at 2.68 Å and 4 Mn at 2.81 Å. By the cell's stress and the host's bulk modulus, each atom of Cr would swell the crystal by 1.9 Å³, or 13% of a mean atom's volume. The Cr has a moment of 3.15 μB. A real solute's may fluctuate or be screened, which this calculation can't show, and its size and heat depend on it.", "On Ga the Cr would change the volume by +1.8 Å³, has a moment of 3.00 μB, and has 8 Mn at 2.56 to 2.86 Å and 4 Ga at 2.74 Å.", "No site between the atoms was calculated. Each cell was relaxed again after the Cr had been pushed 0.3 Å off its place, so that no symmetry could hold it. That gained no more than 0.02 eV. A lower form may still have been missed. Zero-point motion and the entropy of vibrations are left out.", "The remaining notes are on the crystal's structure and ground state.", "Against the structure on which the magnetic orders were first compared, the lowest one's relaxation strains the crystal by up to 3.6%."]}, "run_times": {"this_property": ["Choice of a supercell: 3 s on 16 vCPUs (AMD EPYC).", "r²SCAN single point (4 atoms, 3,072 k-points, spin-polarised): 14 s on 4 vCPUs (AMD EPYC).", "r²SCAN single point, 2 runs (4 atoms, 3,072 k-points, spin-polarised): 15 to 16 s each on 4 vCPUs (AMD EPYC).", "r²SCAN single point, 6 runs (64 atoms, spin-polarised): from 22 s (16 k-points) to 3.9 min (192 k-points) on 16 vCPUs (AMD EPYC), summing to 8.0 min.", "r²SCAN relaxation in a fixed cell, 6 runs (64 atoms, 16 k-points, spin-polarised): from 30 s (4 steps) to 3.3 min (5 steps) on 16 vCPUs (AMD EPYC), summing to 9.1 min.", "Together these used 4.6 vCPU-hours.", "Its runs, timed or not, include those on the perfect crystal, but not any shared ones behind its elements' energies and its competing phases."]}}